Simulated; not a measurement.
{"formula": "VCrIrPt", "space_group": "Pmmm", "property": "optical response and colour of a metal", "method": {"name": "r²SCAN", "program": "dft", "known_error": "In our tests on 21 metals, its reflectance near 633 nm missed the measured one by 4 percentage points in the median, but by 19 to 28 in copper, TiN and AuAl₂, and in an earlier test by 38 in VN."}, "notes": ["The spectrum is that of independent particles, without local fields or spin–orbit coupling. The free electrons' damping isn't calculated, but taken as 0.1 eV. The transitions between bands are smeared by 0.1 eV, and their lifetimes, which would smooth peaks and dips, are left out.", "A reflectance is a flat surface's at normal incidence, and the colour is that of its mirror reflection in daylight. They and ε are means over polarisations. The film is free-standing and has that mean ε, and the sunlight is AM1.5G. The sphere is far smaller than the wavelength, and a value for a range is a mean over photon energy.", "These are the figures of the magnetic order that is given, and can change much with that order. The plasma energy and colour can be far off if the moments are false.", "The lowest plasmon is taken as the first energy at which ε₁ rises through zero with an ε₂ under 2, or under 5 if that zero is sharp. The strongest peak of energy loss can lie far higher. Over 8 eV ε₁ often grazes zero, so the plasmon can be many eV wide, and another zero could have counted. Its energy hasn't been tested against measurement.", "The remaining notes are on the crystal's structure and ground state.", "r²SCAN puts the magnetic metals Cr, Fe and Co too low in energy beside many of their compounds, so one that has been made can seem unstable, most of all where that element is among its competing phases.", "r²SCAN can give a metal moments that are too large, or that the real one lacks, and can choose the wrong order."], "values": {"unscreened_plasma_energy_of_free_electrons_eV": 5.3, "least_unscreened_plasma_energy_over_polarisations_eV": 4.85, "polarisation_of_plasmon_and_onset": "along a", "lowest_plasmon_eV": 12.02, "interband_onset_eV": null, "reflectance_percent": {"450 nm": 65, "550 nm": 60, "633 nm": 60, "650 nm": 60}, "permittivity_at_633_nm": {"ε1": 9.0, "ε2": 36}, "interband_ε2": {"0.5 eV": 35, "0.75 eV": 31, "1 eV": 28, "1.25 eV": 29, "1.5 eV": 29, "2 eV": 35, "3 eV": 28, "5 eV": 7.8}, "colour_CIELAB": {"L*": 82, "a*": 0, "b*": -3, "C*": 3}, "sunlight_absorbed_by_an_opaque_piece_percent": 39, "daylight_through_a_10_nm_film_percent": 11, "width_of_hyperbolic_range_eV": 0.0, "absorption_of_a_small_sphere_in_water_um2_per_um3": {"400 to 700 nm": 7.3, "700 to 1350 nm": 3.7}, "mean_interband_ε2_from_800_to_2500_nm": 29}, "structure": {"cell": {"a": 3.733, "b": 3.829, "c": 3.896}, "sites": [["V", "1a", 0, 0, 0], ["Cr", "1g", 0, 0.5, 0.5], ["Ir", "1f", 0.5, 0.5, 0], ["Pt", "1d", 0.5, 0, 0.5]], "relaxed_in": "r²SCAN", "starting_structure": "a calculated one from the Alexandria database"}, "ground_state": {"method": "r²SCAN", "program": "dft", "energy_above_hull_meV_per_atom": 75, "magnetic_order": "ferrimagnetic"}, "notes_on_the_results": {"notes": ["The free electrons' plasma energy is 5.30 eV (6.1 along a, 4.9 along b and 4.9 along c). The plasmon is given for light polarised along a, where the crystal conducts best. That polarisation's ε₁ first rises through zero at 1.28 eV, but with an ε₂ of 21 that is too damped to count as a plasmon. The lowest zero that is sharp, or has little loss, is the plasmon at 12.02 eV.", "Up to 8 eV, the mean ε₂ of the transitions between bands has a local peak of 38 at 1.8 eV. For light polarised along a, the ε₂ of the transitions between bands is already over 1 at 0.3 eV, the lowest energy that is looked at, so no onset is given. A clear window, in which it stays under 1 just above the plasmon, is looked for only where the plasmon lies under 5 eV.", "At 633 nm, depending on the polarisation, it reflects 58% along a, 62% along b and 59% along c, a contrast of 4 points.", "Between 0.5 and 5 eV, a small sphere of it in water absorbs with its most prominent peak at 1.38 eV, where its cross-section for each volume is 4.4 μm² per μm³ and ε is 4.3 + 19i for the polarisation that absorbs most. By 5 eV that cross-section has risen further, to 62. The sphere's plasmon needs ε₁ near −3.5 and a small ε₂.", "From 0.83 eV to 1.27 eV, ε₁ is negative for one polarisation and positive for another, and that is the widest of several such stretches. But to count as hyperbolic it has to be larger in size than ε₂ in both, and no such range is 0.05 eV wide. Within that stretch it comes nearest at 0.98 eV, where ε is −13 + 29i along a, 13 + 27i along b and 5.5 + 37i along c."]}, "run_times": {"this_property": ["r²SCAN single point with independent-particle optics (4 atoms, 3,744 k-points, 1,872-point k-mesh for the optics, 71 bands, k·p interpolation between the k-points, spin-polarised): 42 s on 16 vCPUs (AMD EPYC)."]}}